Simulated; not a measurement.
{"formula": "RbNiPu2S4", "space_group": "Cmcm", "property": "relaxed structure and formation energy", "method": {"name": "r²SCAN", "program": "dft", "known_error": "On compounds of Pa to Cm in our tests, with or without rVV10, it missed over 50 measured formation enthalpies by 0.07 to 0.08 eV per atom and 147 volumes by 2.2% on average."}, "notes": ["A learned potential took the relaxation's first steps, and DFT finished it. No distortion of lower symmetry was looked for, except any that an order of spins or orbitals brings, so the crystal may be unstable against one.", "The values with spin–orbit coupling rest on a further run, with no atom moved and the spins started along c. All the others leave it out. With Pa to Cm we haven't tested the coupling's effect on the formation energy against measurement, and it can differ much between functionals and between programs.", "The hull is built from a list of measured and predicted phases of these elements, in the same method. Most of those were relaxed by a learned potential and then loosely by DFT, which in a few left the potential's cell as it was.", "In our tests the cohesive energies of 22 transition metals missed by 0.4 eV per atom on average, and a compound carries its elements' errors in proportion.", "In our tests the cohesive energies of Th to Cm missed by up to 1 eV per atom.", "The density takes Pu's mass number as 244.", "The states at the Fermi level are averaged over about 0.1 eV.", "A label such as S1 counts that element's sites, in the structure's order.", "Our list of phases has no other structure of this formula, so none was compared.", "A partly filled 5f shell has several states in r²SCAN, and a calculation can end in one that is up to 0.1 eV per atom above the lowest, with another gap and another ranking of the magnetic orders. In our tests, r²SCAN's volumes for metals with moments on plutonium ran from 6% too small to 10% too large.", "The moments on plutonium are the spins alone, without the orbital moment, which opposes the spin and is usually as large or larger. The real moments on plutonium, and their order, may be quite different, and in many such metals they vanish. With five 5f electrons plutonium's real moment is about 1 μB at most, and with six it is zero, so a larger spin here doesn't mean a larger real moment.", "Plutonium has no stable isotope, so this crystal is radioactive.", "DFT can miss strong correlation in the 5f bands of plutonium, so the real states at the Fermi level may be quite different.", "Without a U, r²SCAN can turn an insulating sulfide or selenide with moments into a metal, as r²SCAN did GaV₄S₈ in our tests, though most such metals had no gap in HSE06 either.", "r²SCAN can give a metal moments that are too large, or that the real one lacks, and can choose the wrong order."], "caution": "Some of these results are doubtful; see the notes after them.", "structure": {"cell": {"a": 4.022, "b": 14.004, "c": 13.697}, "sites": [["Rb", "4c", 0, 0.1034, 0.25], ["Ni", "4c", 0, 0.836, 0.25], ["Pu", "8f", 0, 0.3658, 0.0583], ["S", "4a", 0, 0, 0], ["S", "4c", 0, 0.4162, 0.25], ["S", "8f", 0, 0.2575, 0.6136]], "relaxed_in": "r²SCAN", "before_relaxation": {"source": "a calculated one from the Alexandria database", "left_out_as_compressed": true, "compared_with": "the relaxed cell, which is over 3% larger"}}, "values": {"formation_energy_eV_per_atom": -1.73, "energy_above_hull_meV_per_atom": 0, "cohesive_energy_eV_per_atom": 4.69, "band_gap_eV": 0.0, "states_at_fermi_level_per_eV_per_atom": 0.34, "unenhanced_sommerfeld_coefficient_mJ_per_K2_per_mol_of_atoms": 0.79, "density_g_per_cm3": 6.55, "volume_Å3_per_atom": 24.11, "magnetic_order": "ferrimagnetic", "kind_of_order_is_decided_in_this_method": false, "net_moment_μB_per_formula_unit": 9.0, "formation_energy_with_spin_orbit_eV_per_atom": -1.708, "band_gap_with_spin_orbit_eV": 0.0, "states_at_fermi_level_with_spin_orbit_per_eV_per_atom": 0.4, "dimensions_of_bonding": 3, "is_polar": false, "nearest_neighbours_Å": {"Ni–S": 2.28, "Pu–S": 2.72, "Rb–S": 3.31}, "neighbours": {"Rb": "8 S (2 at 3.31, 4 at 3.37 and 2 at 3.72 Å) [1 more S at 4.38 Å]", "Ni": "4 S (2 at 2.28 and 2 at 2.30 Å) [NiS₄ tetrahedron, angles 106 to 122°]", "Pu": "6 S at 2.72 to 2.87 Å [PuS₆ octahedron, angles 84 to 97°]", "S1": "4 Pu at 2.87 Å and 2 Rb at 3.72 Å", "S2": "2 Ni at 2.30 Å (122° apart), 2 Pu at 2.72 Å and 2 Rb at 3.31 Å", "S3": "1 Ni at 2.28 Å, 3 Pu (2 at 2.76 and 1 at 2.80 Å) and 2 Rb at 3.37 Å"}, "shortest_distances_of_other_pairs_Å": {"Ni–Pu": 3.33, "Rb–Ni": 3.75}, "lowest_mixture_of_other_formulas": [{"formula": "RbPuS2", "space_group": "R-3m", "share_of_atoms": 0.5, "formation_energy_eV_per_atom": -1.969, "structure_is_by_analogy": true}, {"formula": "Pu2S3", "space_group": "Pnma", "share_of_atoms": 0.312, "formation_energy_eV_per_atom": -2.167, "structure_is_by_analogy": true}, {"formula": "Ni3S2", "space_group": "R32", "share_of_atoms": 0.156, "formation_energy_eV_per_atom": -0.432, "structure_is_from": "the Materials Project"}, {"formula": "Ni", "share_of_atoms": 0.031}], "energy_above_that_mixture_meV_per_atom": 0}, "notes_on_the_results": {"notes": ["Through its 4 S, Ni shares edges with 4 Pu, and corners with 2 Ni (Ni–S–Ni 122°) and 2 Pu. Through its 6 S, Pu shares edges with 2 Ni and 5 Pu, and corners with 1 Ni and 3 Pu (Pu–S–Pu 150 to 180°). That count leaves out Rb.", "The formation energy is relative to bcc Rb, ferromagnetic fcc Ni, distorted δ-Pu (not its usual form, antiferromagnetic in r²SCAN, unlike the real metal) and orthorhombic S₈.", "The magnetic order is undecided, since the lowest states are too close to rank with confidence."]}, "run_times": {"relaxation_and_ground_state": ["The learned potential PET-OMat, first guess at the structure, which DFT may not use (16 atoms): 9 s on 4 vCPUs (AMD EPYC).", "r²SCAN single point (16 atoms, 24 k-points, spin-polarised): 6.3 min on 4 vCPUs (Intel Xeon).", "r²SCAN single point, 20 runs (spin-polarised): from 82 s to 11 min (both of those: 16 atoms, 180 k-points, light settings) on 16 vCPUs, summing to 87 min.", "r²SCAN relaxation, 2 runs (spin-polarised): 8.9 min (16 atoms, 144 k-points, 8 steps) and 27 min (32 atoms, 120 k-points, 5 steps) on 16 vCPUs (Intel Xeon).", "r²SCAN single point with band energies, 2 runs (16 atoms, 240 k-points, spin-polarised): 2.0 min (bands at 8 k-points) and 3.9 min (bands at 124 k-points) on 16 vCPUs (Intel Xeon).", "r²SCAN single point with density of states (16 atoms, 80 k-points, 640-point k-mesh for the density of states, spin-polarised): 3.2 min on 16 vCPUs (Intel Xeon).", "r²SCAN+SOC single point with density of states (16 atoms, 80 k-points, 640-point k-mesh for the density of states): 19 min on 16 vCPUs (Intel Xeon).", "Together these used 41 vCPU-hours."]}}